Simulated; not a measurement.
{"formula": "CrPd3Au12", "space_group": "P4/mmm", "property": "band gap", "method": {"name": "HSE06, without phonons or spin–orbit coupling", "program": "dft", "known_error": "In our tests HSE06 closed several narrow gaps, of up to 0.3 eV, and an optical one of 0.75 eV. A zero can also be false where the real crystal has a lower symmetry."}, "notes": ["The remaining notes are on the crystal's structure and ground state.", "r²SCAN puts the magnetic metals Cr, Fe and Co too low in energy beside many of their compounds, so one that has been made can seem unstable, most of all where that element is among its competing phases.", "r²SCAN can give a metal moments that are too large, or that the real one lacks, and can choose the wrong order."], "values": {"band_gap_eV": 0.0}, "structure": {"cell": {"a": 4.073, "c": 16.289}, "sites": [["Cr", "1a", 0, 0, 0], ["Pd", "1b", 0, 0, 0.5], ["Pd", "2g", 0, 0, 0.2511], ["Au", "1c", 0.5, 0.5, 0], ["Au", "1d", 0.5, 0.5, 0.5], ["Au", "2h", 0.5, 0.5, 0.2507], ["Au", "4i", 0, 0.5, 0.1253], ["Au", "4i", 0, 0.5, 0.3755]], "relaxed_in": "r²SCAN", "starting_structure": "a calculated one from the Alexandria database"}, "ground_state": {"method": "r²SCAN", "program": "dft", "energy_above_hull_meV_per_atom": 10, "band_gap_eV": 0.0, "band_gap_with_spin_orbit_eV": 0.0, "magnetic_order": "antiferromagnetic"}, "run_times": {"this_property": ["HSE06 single point with band energies (32 atoms, 9 k-points, bands at 14 k-points, spin-polarised): 2.5 min on 32 vCPUs (Intel Xeon).", "HSE06 single point (32 atoms, 9 k-points, spin-polarised): 79 s on 16 vCPUs (Intel Xeon).", "Together these used 99 vCPU-minutes."]}}